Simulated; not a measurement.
{"formula": "FeZnSb2", "space_group": "P-3m1", "property": "plasma frequency and Fermi velocity", "method": {"name": "r²SCAN", "program": "The DFT code and BoltzTraP2 26.3.1", "known_error": "In our tests on 28 metals, its plasma frequencies missed the measured ones by 13% in the median and were mostly too high, most of all in the magnets Fe and FeSn, at 1.7 and 2.6 times the measured."}, "notes": ["BoltzTraP2 interpolated the bands from 2528 irreducible k-points. The sums over the Fermi surface are at 300 K, without spin–orbit coupling. The plasma frequency is Drude's, unscreened. All electrons are taken to have one mean free path λ, which isn't calculated. Correlations that make electrons heavier are left out.", "These are the figures of the magnetic order that is given, and can change much with that order.", "The remaining notes are on the crystal's structure and ground state.", "r²SCAN puts the magnetic metals Cr, Fe and Co too low in energy beside many of their compounds, so one that has been made can seem unstable, most of all where that element is among its competing phases.", "A non-collinear magnetic order, of which none was calculated, may be lower.", "r²SCAN can give a metal moments that are too large, or that the real one lacks, and can choose the wrong order."], "caution": "The crystal's structure or ground state is in some doubt; see the notes after the results.", "structure": {"cell": {"a": 4.291, "c": 5.183}, "sites": [["Fe", "1a", 0, 0, 0], ["Zn", "1b", 0, 0, 0.5], ["Sb", "2d", "1/3", "2/3", 0.2156]], "relaxed_in": "r²SCAN", "starting_structure": "a calculated one from the Materials Project"}, "values": {"plasma_frequency_eV": 3.86, "rms_fermi_velocity_1e5_m_per_s": 4.63, "resistivity_times_mean_free_path_1e-16_ohm_m2": 16.8, "lowest_plasma_frequency_eV": 3.24, "highest_plasma_frequency_eV": 4.14, "resistivity_times_mean_free_path_along_best_axis_1e-16_ohm_m2": 14.9, "resistivity_times_mean_free_path_along_worst_axis_1e-16_ohm_m2": 22.9}, "ground_state": {"method": "r²SCAN", "program": "dft", "energy_above_hull_meV_per_atom": 150, "magnetic_order": "antiferromagnetic"}, "notes_on_the_results": {"notes": ["The plasma frequency is 4.14 eV in the ab plane and 3.24 along c, with a root mean square of 3.86. On their own k-mesh, these sums have 0.55 states per eV and atom at the Fermi level.", "The resistivity times λ is 14.9 × 10⁻¹⁶ Ω m² in the ab plane and 22.9 along c, with a harmonic mean of 16.8.", "The remaining notes are on the crystal's structure and ground state.", "In its magnetic order, a distortion strains the crystal by up to 0.8%, which is averaged out in the structure that is given."]}, "run_times": {"this_property": ["r²SCAN single point with band energies, 9 runs (8 atoms, 2,048 k-points, spin-polarised): from 40 s (bands at 320 k-points) to 70 s (bands at 843 k-points) on 16 vCPUs (AMD EPYC), summing to 8.3 min.", "BoltzTraP2, band interpolation and Boltzmann transport, 4 runs (8 atoms): from 6 s (10 bands, 137 irreducible k-points) to 49 s (12 bands, 2,528 irreducible k-points) on 4 vCPUs (AMD EPYC), summing to 76 s.", "Together these used 2.3 vCPU-hours."]}}